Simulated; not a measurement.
{"formula": "KVCl2F2", "space_group": "Cmmm", "property": "effective masses", "method": {"name": "r²SCAN+U without spin–orbit coupling or phonons, as the bare bands' conductivity masses, averaged over each edge's carriers at 300 K", "program": "The DFT code and BoltzTraP2 26.3.1"}, "notes": ["A carrier's mass is the harmonic mean over directions.", "The distance to the next band is the least at one k-point, among the states within 0.1 eV of the edge.", "The moments are held in their order, which a real crystal may have lost at 300 K. Another order, even of nearly the same energy, can halve or double a heavy mass.", "Values are capped at 50 mₑ. A heavier mass is only rough, and the interpolation's noise can make it far too light.", "These masses can depend strongly on the U, and with the same U two codes differed by a quarter in one of our tests. Real carriers in such a crystal may hop as small polarons, which are left out.", "The remaining notes are on the crystal's structure and ground state.", "In our tests on five chlorides and bromides, the gap in r²SCAN with a U was up to 1.5 eV too narrow. We have tested no fluoride, whose gap may be several eV too narrow.", "r²SCAN+U can choose the wrong magnetic order, or give one to a crystal that really has none.", "With a U, an order of the d orbitals can distort a crystal far more than it really does."], "caution": "Some of these results are doubtful; see the notes after them.", "values": {"electron_mass_mₑ": 12, "electron_masses_by_direction_mₑ": {"along a": 7.2, "along b": 9.8, "along c": "over 50"}, "electron_density_of_states_mass_mₑ": 11, "effective_density_of_conduction_states_at_300_K_per_cm3": 8.5e+20, "distance_to_the_next_conduction_band_of_its_spin_eV": 0.01, "hole_mass_mₑ": 17, "hole_masses_by_direction_mₑ": {"along b": 9.4, "along a": 20, "along c": 43}, "hole_density_of_states_mass_mₑ": 14, "effective_density_of_valence_states_at_300_K_per_cm3": 1.3e+21, "distance_to_the_next_valence_band_of_its_spin_eV": 0.0}, "structure": {"cell": {"a": 7.726, "b": 7.754, "c": 8.159}, "sites": [["K", "2a", 0, 0, 0], ["K", "2b", 0.5, 0, 0], ["V", "4f", 0.25, 0.25, 0.5], ["Cl", "8m", 0.25, 0.25, 0.2068], ["F", "4h", 0.2267, 0, 0.5], ["F", "4j", 0, 0.273, 0.5]], "relaxed_in": "r²SCAN+U (U = 1 eV on V)", "starting_structure": "a calculated one, made by putting other elements into a structure from the Materials Project or the Crystallography Open Database and relaxing it with the learned potential PET-OMat"}, "ground_state": {"method": "r²SCAN+U", "program": "dft", "energy_above_hull_meV_per_atom": 13, "magnetic_order": "antiferromagnetic"}, "notes_on_the_results": {"notes": ["Electrons: 7.16 mₑ along a, 9.84 along b and 450 along c, with a harmonic mean of 12.3. Their density-of-states mass, with all bands and valleys, is 10.5 mₑ. At the edge's own wavevector, the next band of its spin lies 0.30 eV higher. Among the states within 0.1 eV of the edge, that vertical distance falls to about 0.01 eV.", "The gap of these bands, 1.57 eV, is well under HSE06's, 3.16, but HSE06 can overstate the gaps of such compounds, so either may be the nearer.", "The magnetic cell is twice as large as the crystal's primitive cell. That folds the bands, so the next band can be the same one, brought from another wavevector.", "The remaining notes are on the crystal's structure and ground state.", "The crystal's structure is within 0.1 Å of space group P4/mbm.", "The crystal's relaxation began in space group P4/mbm with 12 atoms in the primitive cell, and didn't keep that symmetry."], "on_the_method": {"known_error": "We have no test on magnets or on bands as narrow as its electrons' and holes', whose masses depend strongly on the functional and the U, and whose real carriers often hop as small polarons."}}, "run_times": {"this_property": ["r²SCAN+U single point with band energies, 5 runs (24 atoms, 75 k-points, spin-polarised): from 47 s (bands at 264 k-points) to 3.3 min (bands at 248 k-points) on 16 vCPUs, summing to 9.1 min.", "BoltzTraP2, band interpolation and Boltzmann transport (24 atoms, 12 bands, 560 irreducible k-points): 7 s on 4 vCPUs (AMD EPYC).", "Together these used 2.4 vCPU-hours."]}}